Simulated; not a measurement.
{"formula": "MnAl2TiO6", "space_group": "R3", "property": "piezoelectric response", "method": {"name": "r²SCAN+U (U = 1.7 eV on Mn and 1.4 eV on Ti), from the Berry phases and stresses of strained cells, the Born charges and the vibrations at Γ, at 0 K, with those charges from Berry phases, and with the electronic permittivity in HSE06, in its magnetic order", "program": "dft", "known_error": "In our tests of r²SCAN on three crystals like wurtzite, d₃₃ was 2 to 20% from the measured one, and a soft crystal's coefficients, or those whose electrons' and atoms' parts largely cancel, can be much further off; none of those tests was on a magnet."}, "notes": ["Perturbation theory here doesn't take r²SCAN with spin, so the electronic permittivity, on which k² and g rest in part, is HSE06's. In our tests HSE06's electronic permittivity was 5% below the measured one in MnO, and 7 to 25% below PBEsol+U's in four oxides.", "The coefficients are the independent ones of one domain, in Voigt's notation, with x along a and y in the plane of a and b. e is for a held strain, and d for a free crystal. Both change sign in the inverted crystal.", "The remaining notes are on the crystal's structure and ground state.", "In our tests on oxides of divalent Mn or Ni, the gap in r²SCAN with a U was mostly too narrow, by up to 1.8 eV.", "r²SCAN+U can choose the wrong magnetic order, or give one to a crystal that really has none."], "caution": "Some of these results are doubtful; see the notes after them.", "values": {"largest_longitudinal_e_C_per_m2": 1.11, "largest_longitudinal_d_pC_per_N": 3.7, "largest_shear_d_pC_per_N": 7.9, "size_of_hydrostatic_d_pC_per_N": 3.0, "largest_longitudinal_g_mV_m_per_N": 26.8, "largest_thickness_coupling_k2_percent": 2.4, "largest_shear_thickness_coupling_k2_percent": 3.7, "largest_clamped_film_e31f_C_per_m2": 1.17, "largest_harvesting_figure_GPa": 10.2, "e_C_per_m2": {"e11": -0.67, "e14": 0.31, "e15": -0.18, "e22": -0.09, "e31": 0.26, "e33": 1.11}, "d_pC_per_N": {"d11": -3.4, "d14": 4.9, "d15": -1.8, "d22": -0.7, "d31": -0.2, "d33": 3.5}, "elastic_constants_GPa": {"C11": 399, "C12": 179, "C13": 113, "C33": 333, "C44": 94.4, "C14": 20.7, "C15": 5.3}}, "structure": {"cell": {"a": 4.983, "c": 13.307}, "sites": [["Mn", "3a", 0, 0, 0], ["Al", "3a", 0, 0, 0.2199], ["Al", "3a", 0, 0, 0.7206], ["Ti", "3a", 0, 0, 0.514], ["O", "9b", 0.0294, 0.3421, 0.7936], ["O", "9b", 0.0717, 0.718, 0.2882]], "relaxed_in": "r²SCAN+U (U = 1.7 eV on Mn and 1.4 eV on Ti)", "starting_structure": "a calculated one from the Alexandria database"}, "ground_state": {"method": "r²SCAN+U", "program": "dft", "energy_above_hull_meV_per_atom": 60, "magnetic_order": "antiferromagnetic"}, "notes_on_the_results": {"notes": ["The longitudinal e is largest in size along c, at +1.11 C/m². Of that, −0.22 comes from the electrons with the atoms held, and +1.33 from the atoms' shifts, to which the vibration at 276 cm⁻¹ (44% Ti, 40% Al and 14% O, by kinetic energy) gives +0.78.", "A plate's most nearly longitudinal thickness vibration has a coupling k² of up to 2.4%, with the plate's normal along c. Along it, the static permittivity with the cell held is 16.8, and the stiffness against stretching is 333 GPa. A shear thickness vibration's k² is up to 3.7%, with the normal along (x, y, z) = (0.87, 0.44, 0.23). Its motion is along (x, y, z) = (−0.41, 0.90, −0.16), with an e of 0.71 C/m² in size and a stiffness at zero field of 99.6 GPa. The static permittivity along that normal is 14.8.", "In a film that its substrate holds in the plane, the transverse coefficient e₃₁,f, which is the charge on its faces for a stretch in the plane, is up to 1.17 C/m² in size, with the film's normal along (x, y, z) = (−0.42, 0.86, 0.27). With that normal, e₃₁,f is +1.17 C/m² for a stretch along (x, y, z) = (0.74, 0.50, −0.44), against +0.34 for one across that. Of the +1.17, +0.35 comes from the electrons with the atoms held, and +0.82 from the atoms' shifts. The harvesting figure e₃₁,f²/ε is up to 10.2 GPa, with the normal along (x, y, z) = (−0.42, 0.87, 0.26), where the film's relative permittivity is 15.0.", "In size, the largest longitudinal d is 3.7 pC/N, along (x, y, z) = (−0.44, 0.89, 0.16). The largest voltage coefficient g of a plate with electrodes on its faces, which is d over the free crystal's permittivity, both along its normal, is 26.8 mV m/N, along (x, y, z) = (−0.44, 0.89, 0.15). The largest shear coefficient of any cut is 7.9 pC/N in size, with the field along (x, y, z) = (0.86, 0.44, 0.26), and the shear in a plane that contains the field. The hydrostatic coefficient, which is the polarisation that an equal pressure on all sides gives, is 3.0 pC/N in size. For a field along the polar axis, in whichever sense gives the larger result, the least of the three principal strain coefficients is −0.2 pC/N. That is no further from zero than its error of 0.8 pC/N, so its sign isn't settled.", "For comparison, the crystal was relaxed again and calculated wholly in PBEsol, with a U of 3.9 eV on Mn. Its volume there is the same. Its gap on the k-mesh is then 2.44 eV. That gives a largest longitudinal e of 0.94 C/m² and d of 4.4 pC/N. That relaxation, and any run in PBEsol with phonons or Berry phases, count in this record's times, but not in its values."]}, "run_times": {"this_property": ["r²SCAN+U finite-difference Γ-point phonons with their ground state (20 atoms, 98 k-points, spin-polarised): 7.5 min on 16 vCPUs (Intel Xeon).", "r²SCAN+U single point with Berry-phase polarisation, 26 runs (20 atoms, spin-polarised): from 11 s (5×5×5 k-mesh) to 82 s (6×6×6 k-mesh) on 16 vCPUs, summing to 20 min.", "HSE06 single point (20 atoms, 32 k-points, spin-polarised): 30 s on 16 vCPUs (Intel Xeon).", "HSE06 DFPT permittivity and Born charges with their ground state (20 atoms, 32 k-points, further k-points of its own for the field's response, spin-polarised): 2.4 min on 32 vCPUs (Intel Xeon).", "PBEsol+U single point (20 atoms, 49 k-points, spin-polarised): 9 s on 4 vCPUs (AMD EPYC).", "PBEsol+U single point (20 atoms, 242 k-points, spin-polarised): 12 s on 16 vCPUs (AMD EPYC).", "PBEsol+U relaxation (20 atoms, 49 k-points, spin-polarised, 7 steps): 8 s on 16 vCPUs (AMD EPYC).", "PBEsol+U single point with band energies, 2 runs (20 atoms, 242 k-points, spin-polarised): 19 s (bands at 69 k-points) and 19 s (bands at 38 k-points) on 16 vCPUs (AMD EPYC).", "PBEsol+U DFPT Γ-point phonons, permittivity and Born charges with their ground state (20 atoms, 98 k-points, further k-points of its own for the field's response, spin-polarised): 47 s on 16 vCPUs (AMD EPYC).", "PBEsol+U single point with Berry-phase polarisation (20 atoms, 5×5×5 k-mesh, spin-polarised): 19 s on 4 vCPUs (Intel Xeon).", "PBEsol+U single point with Berry-phase polarisation, 4 runs (20 atoms, 5×5×5 k-mesh, spin-polarised): 17 to 19 s each on 16 vCPUs (Intel Xeon), summing to 70 s.", "Together these used 9.5 vCPU-hours."]}}